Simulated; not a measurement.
{"material": "amorphous Ge₃₁Te₅₀S₁₉", "family": "selector and phase-change alloys", "design": {"base": "Te", "second": "Ge", "second_percent": 31, "third": "S", "third_percent": 19, "fourth": null, "fourth_percent": 0}, "nominal_atomic_percent": {"Ge": 31.0, "S": 19.0, "Te": 50.0}, "method": "One cell of this glass, which learned potentials quenched from the melt and DFT then relaxed. One cell's values scatter about the glass's. The melts were cooled under a load, which was chosen to bring six trial glasses near their measured densities. So fast a quench leaves more disorder than a real glass has, and the composition may really crystallise or unmix. VASP then calculated the cells in r²SCAN+rVV10 at one k-point, without spin. A cell counts as relaxed if no force is over 0.15 eV/Å. A learned potential proposes how the ions follow a strain or a field, and directions in which it slides are pinned. That can leave one cell's modulus a fifth too high. The moduli are Voigt's averages, an upper bound. Neighbours are counted within 0.4 Å of the sum of their covalent radii but not across four-membered rings, and their means are over the atoms. The mean bond length averages each kind of bond's median. The formation energy is from the elements' crystals and molecules, whose runs had their own cutoff and k-meshes, with no correction. The electrons' responses are plain r²SCAN's. The spectrum is of independent electrons on a finer mesh, with the empty bands raised by HSE06's shift. Tauc's line is fitted where α is 100,000 to 400,000 per cm. The index is at 1550 nm, from that spectrum alone. The index leaves out the defects' absorption, below the Tauc gap or under 0.25 eV in r²SCAN. A nearly gapless cell's index can be a fifth from the others'.", "check_against_measurements": {"summary": "Against measurements on chalcogenide films and glasses, this method's mean error, and its root-mean-square error in a change, were: density 3% low and 4% (32 cases, and 1 with no value); Young's modulus 14% low and 20% (32 cases); index 7% high and 11% (18 cases); dielectric constant κ 4% high and 24% (8 cases, and 2 with no value); Tauc gap 22% low and 29% (27 cases). Over amorphous materials of all sorts, they were 1% high and 2% for 50 bond lengths, and 1% high and 13% for 53 coordination numbers. Between like materials the Tauc gap did no better than predicting no change. There were too few cases to judge dielectric constant κ. No formation energy or thermal conductivity was compared.", "properties": {"density": {"bar": "met", "least_change_taken_as_resolved": "10%"}, "Young's modulus": {"bar": "missed, with an error in a change of 20%, against a bar of 13% and 44% for predicting no change", "least_change_taken_as_resolved": "22%"}, "refractive index": {"bar": "missed, with an error in a change of 11%, against a bar of 3.5% and 22% for predicting no change", "least_change_taken_as_resolved": "13%"}, "mean bond length": {"bar": "missed, with an error in a change of 2.7% among films, against a bar of 2% and 22% for predicting no change", "least_change_taken_as_resolved": "4%"}, "mean coordination number": {"bar": "missed, with an error in a change of 13% (15% among films), against a bar of 10% and 69% for predicting no change", "least_change_taken_as_resolved": "17%"}}, "failed": {"Tauc gap, between like materials": "an error in a change of 29%, against a bar of 9% and 24% for predicting no change"}}, "atoms_in_the_cell": {"Ge": 31, "S": 19, "Te": 50}, "density_g_per_cm3": 4.72, "youngs_modulus_gpa": 18.849, "mean_coordination": 2.68, "mean_bond_length_angstrom": 2.548, "formation_energy_ev_per_atom": -0.028, "static_dielectric_constant": 18.614, "refractive_index": 3.516, "tauc_gap_ev": 0.802, "bulk_modulus_gpa": 14.798, "shear_modulus_gpa": 7.319, "electronic_dielectric_constant": 10.815, "hse06_gap_between_levels_at_gamma_ev": 0.751, "failures": [], "structure_from_the_learned_potential": {"cubic_cell_side_angstrom": 14.72, "positions_angstrom": {"Ge": [[10.354, 3.026, 9.654], [6.137, 8.483, 9.086], [6.758, 5.701, 1.252], [3.041, 2.311, 11.121], [2.045, 11.078, 14.187], [7.203, 9.553, 5.763], [11.677, 6.23, 10.53], [7.182, 1.489, 7.262], [11.203, 13.084, 8.86], [13.058, 1.802, 11.852], [8.008, 6.726, 3.623], [4.387, 8.841, 0.714], [2.677, 13.796, 9.165], [11.502, 7.609, 12.522], [13.059, 7.262, 3.994], [14.58, 11.836, 7.415], [7.226, 12.07, 2.95], [10.839, 10.895, 11.695], [6.92, 14.494, 3.473], [0.205, 10.142, 4.161], [4.688, 9.508, 12.148], [9.347, 6.486, 7.412], [10.18, 14.619, 12.38], [7.871, 14.51, 0.092], [0.192, 4.207, 4.396], [12.861, 2.967, 1.103], [11.968, 1.041, 3.135], [3.802, 1.907, 7.435], [4.149, 4.519, 14.384], [1.822, 10.589, 10.284], [0.328, 4.676, 13.303]], "S": [[9.777, 8.963, 12.099], [7.77, 7.677, 1.585], [6.285, 10.042, 10.682], [2.786, 8.792, 11.201], [2.023, 8.961, 0.169], [11.096, 3.002, 2.487], [13.122, 9.285, 5.144], [13.54, 0.871, 1.536], [7.716, 4.601, 2.947], [7.204, 1.114, 1.722], [12.344, 14.388, 11.922], [5.338, 7.916, 13.497], [9.936, 4.911, 10.822], [10.033, 0.288, 14.559], [3.636, 14.389, 7.239], [3.455, 11.706, 9.258], [5.62, 2.644, 8.494], [3.521, 0.035, 10.915], [11.764, 10.949, 9.706]], "Te": [[4.003, 8.69, 7.565], [3.444, 2.477, 1.126], [3.681, 5.992, 8.342], [8.745, 0.69, 5.031], [3.882, 0.252, 14.313], [1.511, 7.988, 3.253], [10.402, 13.751, 3.288], [6.713, 4.339, 13.808], [14.645, 4.762, 1.812], [10.234, 7.179, 4.886], [7.22, 14.168, 8.899], [1.814, 2.883, 8.751], [4.193, 6.132, 1.781], [1.538, 6.236, 5.443], [8.475, 9.142, 8.026], [6.25, 0.456, 12.858], [2.783, 5.508, 12.473], [4.77, 11.285, 3.492], [0.11, 13.904, 8.963], [13.991, 8.302, 12.366], [12.591, 8.275, 1.399], [8.782, 1.791, 11.311], [14.303, 5.837, 10.882], [11.818, 3.449, 13.449], [6.017, 7.323, 5.175], [0.653, 12.024, 12.151], [0.2, 9.525, 8.586], [4.053, 2.58, 4.851], [4.364, 14.552, 3.981], [12.742, 4.037, 5.815], [8.956, 10.407, 4.049], [13.961, 11.535, 2.155], [1.606, 11.903, 5.479], [12.48, 11.222, 13.735], [5.561, 11.533, 6.165], [10.648, 10.363, 0.996], [6.028, 6.028, 9.856], [9.334, 3.159, 7.316], [4.502, 11.625, 13.621], [12.914, 2.665, 9.39], [12.258, 12.394, 6.447], [12.935, 1.272, 5.608], [11.84, 7.201, 8.17], [0.769, 1.989, 12.755], [1.614, 12.742, 1.445], [8.877, 12.597, 7.498], [8.818, 12.508, 11.758], [11.004, 6.399, 0.076], [7.832, 11.901, 0.435], [1.181, 1.812, 4.886]]}}, "structure_relaxed_by_dft": {"cubic_cell_side_angstrom": 14.813, "positions_angstrom": {"Ge": [[10.427, 3.034, 9.659], [6.177, 8.436, 9.14], [6.811, 5.738, 1.317], [3.03, 2.283, 11.157], [2.13, 11.106, 14.238], [7.266, 9.689, 5.839], [11.906, 6.314, 10.505], [7.134, 1.469, 7.251], [11.346, 13.2, 9.035], [13.102, 1.71, 11.985], [8.017, 6.799, 3.719], [4.475, 8.865, 0.677], [2.657, 13.829, 9.222], [11.47, 7.646, 12.521], [13.036, 7.223, 4.205], [14.613, 11.805, 7.507], [7.215, 12.195, 2.931], [10.799, 10.921, 11.766], [6.989, 14.627, 3.48], [0.221, 10.194, 4.134], [4.757, 9.506, 12.204], [9.445, 6.602, 7.495], [10.278, 14.643, 12.462], [7.928, 14.603, 0.062], [0.152, 4.336, 4.296], [12.956, 3.08, 1.02], [12.018, 1.153, 3.04], [3.777, 1.911, 7.591], [4.183, 4.444, 14.51], [1.912, 10.615, 10.345], [0.356, 4.617, 13.367]], "S": [[9.717, 8.997, 12.206], [7.828, 7.717, 1.649], [6.335, 10.024, 10.717], [2.853, 8.796, 11.247], [2.113, 8.99, 0.11], [11.208, 3.161, 2.446], [13.176, 9.377, 5.065], [13.593, 0.96, 1.433], [7.689, 4.656, 3.075], [7.244, 1.118, 1.685], [12.469, 14.349, 12.185], [5.45, 7.932, 13.555], [10.155, 4.986, 10.803], [10.116, 0.241, 14.642], [3.482, 14.517, 7.258], [3.52, 11.758, 9.293], [5.587, 2.498, 8.72], [3.508, 0.001, 10.962], [11.813, 10.972, 9.842]], "Te": [[4.085, 8.714, 7.558], [3.574, 2.409, 1.216], [3.587, 6.005, 8.278], [8.845, 0.786, 5.009], [3.984, 0.218, 14.433], [1.675, 8.131, 3.328], [10.464, 13.944, 3.303], [6.787, 4.333, 13.985], [14.812, 4.896, 1.58], [10.255, 7.391, 4.963], [7.254, 14.191, 8.82], [1.762, 2.944, 8.817], [4.222, 6.149, 1.739], [1.216, 6.474, 5.518], [8.502, 9.273, 8.134], [6.296, 0.502, 12.934], [2.802, 5.456, 12.599], [4.754, 11.448, 3.601], [0.08, 13.849, 9.129], [13.848, 8.66, 12.629], [12.56, 8.061, 1.417], [8.995, 1.853, 11.465], [14.507, 6.078, 11.079], [11.909, 3.528, 13.474], [6.042, 7.424, 5.324], [0.721, 12.063, 12.208], [0.246, 9.5, 8.705], [4.124, 2.676, 5.043], [4.426, 14.788, 4.071], [12.849, 4.087, 5.848], [8.955, 10.536, 4.032], [14.126, 11.563, 2.087], [1.521, 11.985, 5.539], [12.514, 11.184, 13.784], [5.659, 11.704, 6.22], [10.788, 10.253, 1.02], [5.933, 5.954, 9.83], [9.274, 3.244, 7.398], [4.553, 11.693, 13.56], [12.936, 2.437, 9.487], [12.291, 12.445, 6.591], [13.055, 1.35, 5.497], [12.029, 7.242, 8.126], [0.746, 1.881, 12.804], [1.676, 12.786, 1.39], [9.177, 12.725, 7.521], [8.83, 12.597, 11.78], [10.927, 6.331, 0.006], [7.871, 12.0, 0.423], [1.25, 1.972, 4.896]]}}, "run_times": ["melt and quench on a learned NEP in LAMMPS, and an anneal on PET-MAD-S 1.6, 6 runs (100 atoms): 714 to 814 s each on 4 vCPUs (Intel Xeon).", "r²SCAN+rVV10 relaxation in VASP, 6 runs (100 atoms): 909 to 1,408 s each on 16 vCPUs (AMD EPYC, Intel Xeon).", "r²SCAN response to a field in VASP, with no result: 191 s on 16 vCPUs (AMD EPYC).", "r²SCAN+rVV10 elastic constants in VASP, 6 runs (100 atoms): 801 to 1,796 s each on 16 vCPUs (AMD EPYC, Intel Xeon).", "HSE06 levels in VASP, 4 runs (100 atoms): 251 to 307 s each on 16 vCPUs (AMD EPYC).", "r²SCAN optical spectrum in VASP, 4 runs (100 atoms): 714 to 1,005 s each on 16 vCPUs (AMD EPYC, Intel Xeon).", "r²SCAN response to a field in VASP, 3 runs (100 atoms): 1,523 to 4,382 s each on 16 vCPUs (AMD EPYC, Intel Xeon).", "r²SCAN+rVV10 force constants in VASP, 3 runs (100 atoms): 652 to 873 s each on 16 vCPUs (AMD EPYC, Intel Xeon)."]}